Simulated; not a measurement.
{"title": "Dissociative adsorption, on bare wurtzite ZnO(10-10): Zr(NMe₂)₄ dissociates at its bond to NMe₂", "sort": "dissociative adsorption", "process": "Steps of this sort occur in chemical vapour and atomic layer deposition. These molecules and this surface are one of many combinations that were calculated for comparison, and need not be a working process.", "equation": "Zr(NMe₂)₄ → Zr(NMe₂)₃* + NMe₂*", "notation": "A star marks what is bound to the surface. NMe₂ is dimethylamido.", "surface": "bare wurtzite ZnO(10-10)", "molecules": ["Zr(NMe₂)₄, tetrakis(dimethylamido)zirconium (TDMAZ)"], "series": [{"series": "on several surfaces: Zr(NMe₂)₄ dissociates at its bond to NMe₂", "what_changes": "the surface", "here": "bare wurtzite ZnO(10-10)"}, {"series": "on bare wurtzite ZnO(10-10): M(NMe₂)₄ dissociates at its bond to NMe₂", "what_changes": "the central atom M", "here": "Zr"}, {"series": "on bare wurtzite ZnO(10-10): ZrL₄ dissociates at its bond to L", "what_changes": "the ligand L", "here": "NMe₂"}, {"series": "on bare wurtzite ZnO(10-10): a precursor of Zr dissociates at its bond to NMe₂", "what_changes": "the rest of the precursor", "here": "Zr(NMe₂)₄"}], "method": {"slab": "The slab was cut from the bulk crystal, with 4 bilayers, of which the lowest 2 are held. Its back is bare and relaxed. The cell has r²SCAN+rVV10's own lattice constants. For this record DFT relaxed all but the 64 held atoms of the slab's 128 (Zn₆₄O₆₄), in a periodic cell of 12.90 by 10.39 Å at 90° (1.34 nm²) that is 27.5 Å high.", "dft": "Plane-wave PAW DFT in our DFT code, with a cutoff of 540 eV (around which the plane waves fade out), the Γ point alone, Gaussian smearing of 0.01 eV and a dipole correction. Each gas is one molecule in a box, at the same cutoff. Structures were converged on r²SCAN+rVV10's own forces, to 0.03 eV/Å unless a doubt says otherwise, by our optimiser, in which a learned potential only chooses the next point. Each energy is then a single point with a search for lower electronic states, magnetic ones included. The values in HSE06-D3(BJ), rev-vdW-DF2 and RPBE are such single points on r²SCAN+rVV10's structures, and not those methods' own minima or saddles. RPBE has no dispersion term, so can put a state that dispersion binds, as it does a large adsorbed molecule, far too high.", "search": "Paths were searched with the potential PET-MAD (PET-MAD-S 1.6, learned from r²SCAN without spin), with D3(BJ) added. From 8 choices of reacting atoms it relaxed 224 poses with the bonds half made, tried to climb from 32 of them to saddles, and drove the bonds from 20 other starts, and found 18 paths, repeats included. The choices were of these sorts: with the molecule's Zr brought to an O atom bonded to three Zn, and its N to a Zn atom bonded to three O, across the bond between those; with the molecule's Zr brought to an O atom bonded to three Zn, and its N to a Zn atom bonded to three O; with the molecule's Zr brought to an O atom bonded to four Zn, and its N to a Zn atom bonded to three O, across the bond between those. A second learned potential made 184 further searches for saddles and relaxed 200 poses of the adsorbed gas. 4 of the lowest paths were then tried in DFT. The record gives one that runs downhill from the gas if there is one, and otherwise the lowest, preferring those without side reactions. Each saddle has a negative curvature in DFT, and was followed down on both sides. A lower path, or another reaction altogether, may exist. Any barrier between the gas and the path's start wasn't searched for in DFT.", "zero_point_terms": "They are harmonic, from the vibrations of 15 atoms at and around the reacting bonds, with all the others held. Each is for r²SCAN+rVV10's own states, and needn't suit a method whose value is between others. None is given for a value whose free molecule isn't wholly among those atoms.", "warnings": "The optimiser's points go through the program's interface for dynamics, which can warn of a trajectory's energy whenever the search jumps to an unrelated structure. A real change of electronic state at a given structure shows against its single point, and is then listed as a doubt."}, "known_errors": ["This sort of step missed our check against measurements. Against 2 measured activation energies of water's and methanol's sticking on Si(001), with zero-point terms added, r²SCAN+rVV10 was off by 0.45 eV on average (123% of their mean size), and too low in each. On the same structures the error was 0.27 eV (74%) in HSE06-D3(BJ), 0.33 eV (92%) in rev-vdW-DF2, 0.15 eV (40%) in RPBE. An apparent activation energy of sticking is only a rough measure of the saddle's energy from the gas. No precursor was checked.", "In 97 random steps of this kind, searched with one potential, a second search with twice the tries found a path more than 0.1 eV lower, or one with no barrier, in 16, where barriers averaged 0.9 eV. Three slower ones hadn't ended, and neither search can find a mechanism that wasn't among its routes.", "On our structures, mostly of non-metals, VASP's single points repeated 133 of r²SCAN+rVV10's barriers to 0.008 eV on average (1% of their mean size), and 159 reaction energies to 0.012 eV (1%). A finer k-mesh moved such values by under 0.01 eV on average (under 1%), and by 0.17 eV at most.", "Energies are electronic ones, extrapolated to no smearing, with no zero-point, thermal or entropy terms and no spin–orbit coupling. They hold for this slab and coverage, and the slab's size wasn't varied for this case."], "doubts": ["Some of these results are doubtful; see the notes after them."], "reacting_bonds": {"site_and_mechanism": "with the molecule's Zr brought to an O atom bonded to three Zn, and its N to a Zn atom bonded to three O", "bonds_to_form": ["Zr129–O128", "N140–Zn114"], "bonds_to_break": ["Zr129–N140"]}, "outcome": "One saddle was found on the path.", "values": [{"quantity": "barrier, for a later part of the step", "definition": "The energy of the saddle less that of the adsorbed complex. The path itself starts 0.17 eV above the latter, and no barrier between those two was calculated.", "eV": {"r²SCAN+rVV10": 0.2, "HSE06-D3(BJ)": 0.13, "rev-vdW-DF2": 0.16, "RPBE": -0.03}, "agreement": "The slab's 3 methods with dispersion span 0.07 eV, or 35% of r²SCAN+rVV10's value.", "zero_point_term_to_add_eV": {"r²SCAN+rVV10": 0.0}}, {"quantity": "saddle's energy from the gas, for a later part of the step", "definition": "The energy of the saddle less that of the reactants apart. It's negative where the saddle lies below the gas's level.", "eV": {"r²SCAN+rVV10": -3.96, "HSE06-D3(BJ)": -3.85, "rev-vdW-DF2": -3.32, "RPBE": -0.54}, "agreement": "The slab's 3 methods with dispersion agree on the sign, and span 0.64 eV, or 16% of r²SCAN+rVV10's value. RPBE, without dispersion, has the same sign as r²SCAN+rVV10."}, {"quantity": "reverse barrier, for a part of the step", "definition": "The energy of the saddle less that of the path's end.", "eV": {"r²SCAN+rVV10": 0.05, "HSE06-D3(BJ)": 0.07, "rev-vdW-DF2": 0.08, "RPBE": 0.17}, "agreement": "The slab's 3 methods with dispersion span 0.03 eV.", "zero_point_term_to_add_eV": {"r²SCAN+rVV10": 0.0}}, {"quantity": "largest rise", "definition": "Each method's own largest rise from one state to a later one, between the reactants and the products, among the states that it calculated. In r²SCAN+rVV10 it's from the adsorbed complex to the saddle.", "eV": {"r²SCAN+rVV10": 0.2, "HSE06-D3(BJ)": 0.13, "rev-vdW-DF2": 0.16, "RPBE": 0.04}, "agreement": "The slab's 3 methods with dispersion span 0.07 eV, or 35% of r²SCAN+rVV10's value.", "zero_point_term_to_add_eV": {"r²SCAN+rVV10": 0.0}}, {"quantity": "adsorption energy", "definition": "The energy of the adsorbed complex less that of the reactants apart. It's negative where the gas binds, before it reacts. Only places near the reacting sites were searched.", "eV": {"r²SCAN+rVV10": -4.16, "HSE06-D3(BJ)": -3.98, "rev-vdW-DF2": -3.49, "RPBE": -0.52}, "agreement": "The slab's 3 methods with dispersion agree on the sign, and span 0.67 eV, or 16% of r²SCAN+rVV10's value. RPBE, without dispersion, has the same sign as r²SCAN+rVV10."}, {"quantity": "reaction energy", "definition": "The energy of the path's end less that of the reactants apart. It's negative where the step releases energy. The product is the minimum in which this path ends, and may not be the lowest.", "eV": {"r²SCAN+rVV10": -4.0, "HSE06-D3(BJ)": -3.92, "rev-vdW-DF2": -3.41, "RPBE": -0.71}, "agreement": "The slab's 3 methods with dispersion agree on the sign, and span 0.59 eV, or 15% of r²SCAN+rVV10's value. RPBE, without dispersion, has the same sign as r²SCAN+rVV10."}, {"quantity": "reaction energy to the lowest product found", "definition": "The same equation's energy, to the lowest product of a separate search over sites and conformers, which a learned potential proposed and DFT relaxed. No path to that product was calculated. This case's series take this value. Its route or site, before it relaxed: with the molecule's Zr brought to an O atom bonded to three Zn, and its N to a Zn atom bonded to three O. In it Zn114 is bonded to O122, O106, O108 and N131; O128 is bonded to Zr129, Zn104, Zn98 and Zn120; Zr129 is bonded to O128, N140, O126, N158, N149 and C141; N131 is bonded to C130, C132, Zn120 and Zn114.", "eV": {"r²SCAN+rVV10": -4.45, "HSE06-D3(BJ)": -4.35, "rev-vdW-DF2": -3.89, "RPBE": -1.23}, "agreement": "The slab's 3 methods with dispersion agree on the sign, and span 0.56 eV, or 13% of r²SCAN+rVV10's value. RPBE, without dispersion, has the same sign as r²SCAN+rVV10."}], "notes": ["No rate is given, since the barrier or the vibrations that were calculated don't support one."], "states": {"about": "All of these are r²SCAN+rVV10's, unless a key names another method. An atom's number is its place in the cell, and a bonded neighbour is any atom within about 1.3 times the sum of the covalent radii, which at a saddle can be a mere contact. Energies count from the surface before the step, with any arriving gas far away. An imaginary wavenumber is from DFT's curvature along a direction that the optimiser's model gave, so its size is a lower limit. A slab's gap and edges are those of the whole thin slab at its k-points, surface states and underside included, so they aren't the material's own. Where a molecule has no bound empty level, its LUMO is a state of its box. The dipole is the whole cell's, and is positive where its positive end is on top.", "in_order": [{"state": "the surface before the step", "is": "a minimum", "bonded_neighbours_Å": {"Zn114": "O122 1.84, O106 1.91, O108 1.91", "O128": "Zn120 1.84, Zn98 1.91, Zn104 1.91"}, "bader_charges_e": {"Zn114": 1.25, "O128": -1.24}, "gap_eV": {"r²SCAN+rVV10": 1.26, "HSE06-D3(BJ)": 2.55}, "band_edges_from_the_vacuum_eV": {"r²SCAN+rVV10": {"highest_filled": -5.89, "lowest_empty": -4.63}, "HSE06-D3(BJ)": {"highest_filled": -6.7, "lowest_empty": -4.15}}, "dipole_e_Å": -0.01}, {"state": "the arriving gas", "is": "a molecule of ZrC₈H₂₄N₄", "lengths_Å": {"Zr129–N140": 2.06}, "bonded_neighbours_Å": {"Zr129": "N158 2.06, N140 2.06, N149 2.06, N131 2.06", "N140": "C139 1.44, C141 1.45, Zr129 2.06"}, "bader_charges_e": {"Zr129": 2.36, "N140": -1.26}, "homo_lumo_gap_eV": {"r²SCAN+rVV10": 4.14, "HSE06-D3(BJ)": 4.75}}, {"state": "the adsorbed complex", "is": "a minimum off the path, the lowest that was found with the gas whole, which may lie at another site", "energy_eV": -4.16, "lengths_Å": {"Zr129–N140": 2.36, "Zr129–O122": 2.18, "Zr129–O128": 2.28}, "bonded_neighbours_Å": {"O122": "Zn98 1.98, Zn100 2.00, Zn114 2.05, Zr129 2.18", "O128": "Zn120 1.92, Zn98 2.04, Zn104 2.11, Zr129 2.28", "Zr129": "N158 2.05, N131 2.30, N140 2.36, N149 2.40, O122 2.18, O128 2.28, C157 2.79", "N140": "C139 1.47, C141 1.48, Zn119 2.03, Zr129 2.36"}, "bader_charges_e": {"O122": -1.31, "O128": -1.3, "Zr129": 2.49, "N140": -1.2, "sum over the atoms from the gas": 0.25}, "gap_eV": {"r²SCAN+rVV10": 1.15, "HSE06-D3(BJ)": 2.14}, "dipole_e_Å": 0.73, "other_bonds_since_the_reactants": "Zn113–N131, Zn114–N149, Zn119–N140 and O122–Zr129 formed"}, {"state": "the path's start", "is": "a minimum", "energy_eV": -3.99, "lengths_Å": {"Zr129–O128": 2.15, "N140–Zn114": 1.95, "Zr129–N140": 2.53}, "bonded_neighbours_Å": {"Zn114": "O108 1.94, O106 1.94, O122 2.17, N140 1.95", "O128": "Zn98 1.98, Zn104 1.99, Zn120 2.06, Zr129 2.15", "Zr129": "N149 2.07, N158 2.30, N131 2.37, N140 2.53, O128 2.15, O122 2.17", "N140": "C141 1.46, C139 1.47, Zn114 1.95, Zr129 2.53"}, "bader_charges_e": {"Zn114": 1.23, "O128": -1.3, "Zr129": 2.49, "N140": -1.2, "sum over the atoms from the gas": 0.24}, "gap_eV": {"r²SCAN+rVV10": 0.96, "HSE06-D3(BJ)": 1.95}, "dipole_e_Å": 0.64, "other_bonds_since_the_reactants": "Zn119–N131, Zn120–N158 and O122–Zr129 formed"}, {"state": "the saddle", "is": "a saddle", "energy_eV": -3.96, "lengths_Å": {"Zr129–O128": 2.13, "N140–Zn114": 1.93, "Zr129–N140": 2.97}, "angles_deg": {"N140–Zr129–O128": 120, "Zr129–N140–Zn114": 78}, "imaginary_wavenumber_per_cm": 42, "bonded_neighbours_Å": {"Zn114": "N140 1.93, O106 1.94, O108 1.96, O122 2.22", "O128": "Zn104 1.98, Zn98 1.98, Zn120 2.07, Zr129 2.13", "Zr129": "N149 2.05, N158 2.28, N131 2.31, O122 2.11, O128 2.13, C148 2.86", "N140": "C141 1.45, C139 1.46, Zn114 1.93"}, "bader_charges_e": {"Zn114": 1.22, "O128": -1.3, "Zr129": 2.46, "N140": -1.18, "sum over the atoms from the gas": 0.25}, "gap_eV": {"r²SCAN+rVV10": 0.8, "HSE06-D3(BJ)": 1.79}, "dipole_e_Å": 0.63, "other_bonds_since_the_reactants": "Zn119–N131, Zn120–N158 and O122–Zr129 formed, and Zn114–O122 parted"}, {"state": "the path's end", "is": "a minimum", "energy_eV": -4.0, "lengths_Å": {"Zr129–O128": 2.12, "N140–Zn114": 1.92, "Zr129–N140": 3.63}, "bonded_neighbours_Å": {"Zn114": "N140 1.92, O106 1.95, O108 1.99, O122 2.27", "O128": "Zn104 1.97, Zn98 1.99, Zn120 2.07, Zr129 2.12", "Zr129": "N149 2.05, N131 2.25, N158 2.26, O122 2.07, O128 2.12, C148 2.84", "N140": "C141 1.42, C139 1.46, Zn114 1.92"}, "bader_charges_e": {"Zn114": 1.23, "O128": -1.3, "Zr129": 2.45, "N140": -1.17, "sum over the atoms from the gas": 0.26}, "gap_eV": {"r²SCAN+rVV10": 0.5, "HSE06-D3(BJ)": 1.45}, "dipole_e_Å": 0.63, "other_bonds_since_the_reactants": "Zn119–N131, Zn120–N158 and O122–Zr129 formed, and Zn114–O122 parted"}]}, "structures": {"about": "Positions in Å of the reacting groups and the atoms that hold them, with the vacuum along +z. The slab is periodic in its plane, so two bonded atoms may be printed a cell apart. The minima and saddles are r²SCAN+rVV10's.", "the path's start": "Zn98 -0.04 10.43 14.21; Zn104 -3.16 10.34 14.49; O106 -0.03 7.15 14.37; O108 3.18 7.21 14.35; Zn114 1.58 7.76 15.28; Zn119 -1.47 12.93 15.37; Zn120 -1.61 7.64 15.39; O122 1.37 9.91 15.52; O128 -1.48 9.70 15.35; Zr129 -0.15 9.64 17.04; C130 0.06 12.78 17.72; N131 -0.89 11.90 17.04; C132 -2.14 11.90 17.83; H133 -0.23 13.84 17.65; H134 0.16 12.53 18.79; H135 1.06 12.70 17.27; H136 -1.99 11.53 18.85; H137 -2.90 11.28 17.34; H138 -2.55 12.92 17.91; C139 1.52 6.48 17.80; N140 1.60 7.83 17.23; C141 2.92 8.33 17.61; H142 1.47 6.50 18.90; H143 0.66 5.93 17.42; H144 2.40 5.89 17.53; H145 3.11 9.33 17.22; H146 3.73 7.67 17.23; H147 3.05 8.35 18.70; C148 1.29 10.31 19.55; N149 -0.01 9.87 19.09; C150 -0.90 9.65 20.21; H151 1.96 10.53 18.71; H152 1.79 9.54 20.17; H153 1.22 11.22 20.15; H154 -1.89 9.35 19.87; H155 -0.52 8.85 20.87; H156 -1.01 10.55 20.83; C157 -3.13 8.41 17.51; N158 -1.72 8.00 17.39; C159 -1.51 6.95 18.40; H160 -3.39 9.20 16.81; H161 -3.80 7.55 17.33; H162 -3.36 8.77 18.52; H163 -0.51 6.99 18.81; H164 -2.21 7.08 19.23; H165 -1.68 5.95 17.98", "the saddle": "Zn98 -0.01 10.41 14.19; Zn104 -3.19 10.35 14.48; O106 0.00 7.17 14.39; O108 3.20 7.20 14.34; Zn114 1.59 7.66 15.38; Zn119 -1.49 12.94 15.35; Zn120 -1.60 7.69 15.37; O122 1.36 9.86 15.55; O128 -1.50 9.75 15.32; Zr129 -0.17 9.77 17.00; C130 -0.07 12.84 17.78; N131 -0.98 11.94 17.05; C132 -2.25 11.88 17.80; H133 -0.40 13.88 17.71; H134 0.01 12.56 18.84; H135 0.94 12.80 17.35; H136 -2.12 11.47 18.80; H137 -2.98 11.27 17.26; H138 -2.68 12.89 17.91; C139 1.87 6.29 17.87; N140 1.87 7.63 17.28; C141 3.18 8.20 17.56; H142 1.86 6.34 18.97; H143 1.02 5.70 17.53; H144 2.77 5.73 17.57; H145 3.30 9.21 17.16; H146 4.01 7.58 17.12; H147 3.40 8.21 18.64; C148 1.45 10.31 19.29; N149 0.08 9.94 19.03; C150 -0.67 9.77 20.25; H151 2.00 10.47 18.35; H152 1.99 9.53 19.84; H153 1.53 11.25 19.86; H154 -1.70 9.50 20.03; H155 -0.24 8.97 20.87; H156 -0.68 10.68 20.86; C157 -3.04 8.39 17.59; N158 -1.63 8.05 17.36; C159 -1.26 7.02 18.34; H160 -3.41 9.15 16.90; H161 -3.68 7.49 17.48; H162 -3.20 8.75 18.61; H163 -0.19 6.99 18.47; H164 -1.72 7.24 19.31; H165 -1.62 6.03 18.02", "the path's end": "Zn98 0.02 10.40 14.15; Zn104 -3.23 10.38 14.46; O106 0.05 7.19 14.42; O108 3.22 7.21 14.34; Zn114 1.63 7.54 15.51; Zn119 -1.52 12.97 15.34; Zn120 -1.58 7.76 15.33; O122 1.35 9.80 15.58; O128 -1.53 9.83 15.27; Zr129 -0.22 9.93 16.93; C130 -0.16 12.93 17.81; N131 -1.05 12.02 17.08; C132 -2.32 11.91 17.83; H133 -0.52 13.97 17.77; H134 -0.05 12.63 18.86; H135 0.85 12.93 17.36; H136 -2.16 11.46 18.82; H137 -3.03 11.29 17.27; H138 -2.77 12.89 17.98; C139 2.27 5.95 17.88; N140 2.25 7.29 17.31; C141 3.51 7.90 17.53; H142 2.40 6.00 18.97; H143 1.35 5.41 17.66; H144 3.09 5.34 17.47; H145 3.55 8.94 17.20; H146 4.38 7.36 17.00; H147 3.83 7.85 18.58; C148 1.66 10.33 19.02; N149 0.26 9.98 18.92; C150 -0.34 9.77 20.21; H151 2.11 10.48 18.03; H152 2.25 9.53 19.50; H153 1.82 11.26 19.59; H154 -1.39 9.51 20.12; H155 0.16 8.95 20.76; H156 -0.26 10.66 20.85; C157 -2.90 8.34 17.68; N158 -1.50 8.11 17.31; C159 -0.95 7.06 18.18; H160 -3.37 9.09 17.04; H161 -3.48 7.41 17.61; H162 -2.99 8.67 18.73; H163 0.14 7.05 18.09; H164 -1.20 7.26 19.23; H165 -1.35 6.08 17.91"}, "notes_on_the_results": {"doubts": ["At the path's start Zr129–N140 parted already. No saddle was located for that, and one may lie higher.", "In the saddle the molecule comes within 2.6 Å of its periodic image, so the values are those of a crowded layer."]}, "run_times": ["search for the step's paths with the learned potential PET-MAD and D3(BJ) (165 atoms): 6,048 s on 16 vCPUs (AMD EPYC).", "first guesses at the step's saddles with the learned potential PET-MAD and D3(BJ) (165 atoms): 974 s on 16 vCPUs (AMD EPYC).", "searches for saddles and their ends with a learned potential, and not DFT, 3 runs (165 atoms): 46 to 202 s each on one shared H100.", "turning groups about their bonds, with no energies: 3 s on 4 vCPUs (AMD EPYC).", "relaxations with a learned potential, and not DFT, 2 runs (165 atoms): 42 to 59 s each on one shared H100.", "checks of the proposed structures with the learned potential PET-MAD and D3(BJ), 2 runs (165 atoms): 37 to 640 s each on 8 vCPUs (AMD EPYC).", "r²SCAN+rVV10 relaxation in our DFT code, with the learned potential PET-MAD choosing the steps, 7 runs (128 to 165 atoms): 35 to 291 s each on 16 vCPUs (AMD EPYC, Intel Xeon).", "r²SCAN+rVV10 single point in our DFT code, with a search for lower electronic states, 10 runs (128 to 165 atoms): 58 to 388 s each on 16 vCPUs (AMD EPYC, Intel Xeon).", "r²SCAN+rVV10 relaxation of a molecule in our DFT code, with the learned potential PET-MAD choosing the steps (37 atoms): 56 s on 16 vCPUs (AMD EPYC).", "r²SCAN+rVV10 single point of a molecule in our DFT code, with a search for lower electronic states (37 atoms): 48 s on 16 vCPUs (AMD EPYC).", "r²SCAN+rVV10 search for saddles and their ends in our DFT code, with the learned potential PET-MAD choosing the steps (165 atoms): 3,424 s on 16 vCPUs (Intel Xeon).", "search for the lowest product with the learned potential PET-MAD and D3(BJ) (165 atoms): 1,438 s on 16 vCPUs (AMD EPYC).", "rev-vdW-DF2 single point in our DFT code, with a search for lower electronic states, 2 runs (128 to 165 atoms): 68 to 161 s each on 16 vCPUs (AMD EPYC, Intel Xeon).", "RPBE single point in our DFT code, with a search for lower electronic states, 2 runs (128 to 165 atoms): 52 to 93 s each on 16 vCPUs (AMD EPYC, Intel Xeon).", "HSE06-D3(BJ) single point in our DFT code, with a search for lower electronic states (165 atoms): 26 s on one H100.", "ωB97M-V single point in our DFT code, with a search for lower electronic states (165 atoms): 42 s on one H100.", "rev-vdW-DF2 single point of a molecule in our DFT code, with a search for lower electronic states (37 atoms): 21 s on 16 vCPUs (AMD EPYC).", "RPBE single point of a molecule in our DFT code, with a search for lower electronic states (37 atoms): 14 s on 16 vCPUs (AMD EPYC).", "HSE06-D3(BJ) single point of a molecule in our DFT code, with a search for lower electronic states (37 atoms): 14 s on one H200.", "HSE06-D3(BJ) single point in our DFT code, with a search for lower electronic states (128 atoms): 14 s on one H200.", "rev-vdW-DF2 single points on 4 structures in our DFT code, with a search for lower electronic states (165 atoms): 262 s on 16 vCPUs (AMD EPYC).", "RPBE single points on 4 structures in our DFT code, with a search for lower electronic states (165 atoms): 201 s on 16 vCPUs (AMD EPYC).", "HSE06-D3(BJ) single points on 4 structures in our DFT code, with a search for lower electronic states (165 atoms): 68 s on one H100.", "r²SCAN+rVV10 force constants by finite differences in our DFT code, 6 runs (37 to 165 atoms): 471 to 1,807 s each on 16 vCPUs (AMD EPYC, Intel Xeon)."]}